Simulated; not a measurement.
{"formula": "CaPdSeO6", "space_group": "P312", "property": "Raman spectrum", "method": {"name": "harmonic modes at Γ, from force constants, Born charges and Raman tensors by perturbation theory in r²SCAN, with Placzek's formula for a powder's areas at 532 nm and 300 K, off resonance", "program": "The DFT code, with our own scripts for the modes, their symmetries and their areas", "known_error": "In our tests on 40 insulators, half of 110 measured Raman lines were met within 1.4%, and nine in ten within 7%; the line of largest area was the one that is measured strongest in 8 of 10 crystals (whose spectra we took from memory), and no efficiency was set against a measured one."}, "notes": ["Strongest means of largest area. Widths aren't calculated, and a narrow line may stand taller.", "Only a few kinds of bond are examined in naming a mode's motion, so it may also stretch others.", "Stability away from Γ wasn't calculated.", "The remaining notes are on the crystal's structure and ground state.", "In our tests on compounds of Rh, Ir, Pd, Pt or Au with oxygen or a halogen, the gap in r²SCAN was typically 30 to 50% narrower than HSE06's, which may itself be too wide."], "caution": "Some of these results are doubtful; see the notes after them.", "values": {"lines_allowed_by_symmetry": 11, "strongest_line_cm-1": 603, "strongest_line_percent_of_area": 34, "strongest_line_efficiency_1e-9_per_cm_per_sr": 1100, "total_efficiency_1e-9_per_cm_per_sr": 3100, "lines": [{"frequency_cm-1": 193, "symmetry": "E", "area_percent_of_strongest": "<1", "kinetic_energy_and_motion": "Ca 86%"}, {"frequency_cm-1": 257, "symmetry": "E", "area_percent_of_strongest": 6, "kinetic_energy_and_motion": "O 95%"}, {"frequency_cm-1": 362, "symmetry": "E", "area_percent_of_strongest": 24, "kinetic_energy_and_motion": "O 60%, Pd 34%"}, {"frequency_cm-1": 382, "symmetry": "A1", "area_percent_of_strongest": 4, "kinetic_energy_and_motion": "O 100%"}, {"frequency_cm-1": 393, "symmetry": "E", "area_percent_of_strongest": 3, "kinetic_energy_and_motion": "Se 53%, O 36%"}, {"frequency_cm-1": 510, "symmetry": "E", "area_percent_of_strongest": "<1", "kinetic_energy_and_motion": "O 85%"}, {"frequency_cm-1": 559, "symmetry": "E", "area_percent_of_strongest": 27, "kinetic_energy_and_motion": "O 92%; stretches Se–O"}, {"frequency_cm-1": 599, "symmetry": "E", "area_percent_of_strongest": 48, "kinetic_energy_and_motion": "O 97%"}, {"frequency_cm-1": 603, "symmetry": "A1", "area_percent_of_strongest": 100, "kinetic_energy_and_motion": "O 100%"}, {"frequency_cm-1": 687, "symmetry": "E", "area_percent_of_strongest": 7, "kinetic_energy_and_motion": "O 97%"}, {"frequency_cm-1": 699, "symmetry": "A1", "area_percent_of_strongest": 71, "kinetic_energy_and_motion": "O 100%"}], "optical_modes_by_where_symmetry_allows_them": {"Raman": "3A1", "infrared": "5A2", "Raman and infrared": "8E"}, "mean_electronic_permittivity": 4.93}, "structure": {"cell": {"a": 4.998, "c": 5.026}, "sites": [["Ca", "1a", 0, 0, 0], ["Pd", "1d", "1/3", "2/3", 0.5], ["Se", "1f", "2/3", "1/3", 0.5], ["O", "6l", 0.3812, 0.0272, 0.7058]], "relaxed_in": "r²SCAN", "starting_structure": "a calculated one from the Alexandria database"}, "ground_state": {"method": "r²SCAN", "program": "dft", "energy_above_hull_meV_per_atom": 60, "magnetic_order": "none"}, "notes_on_the_results": {"notes": ["The line at 699 cm⁻¹ is 71% as strong as the strongest, so the calculation's error could make them change places.", "In the vibration at 603 cm⁻¹, with the largest move of an atom taken as 0.1 Å, the first-order changes of length include +0.07 Å for Se–O (1.81 Å long) and −0.08 Å for Pd–O (1.99 Å long).", "With a least direct gap of only 2.18 eV in r²SCAN, the Raman strengths are rough, and in our test a gap of 1.2 eV gave ZnO the wrong strongest line. They grow fast as a gap narrows, so any error in the gap shows in them, and a laser of 2.33 eV that is near the real gap, or above it, gives other strengths, by resonance.", "Polar modes are given at their transverse frequencies, with only the Raman area that is scattered within about 15 cm⁻¹ of those. Their longitudinal and oblique waves scatter at other frequencies, up to 710 cm⁻¹, and are left out of the lines, the total and the shares."]}, "run_times": {"this_property": ["r²SCAN DFPT Γ-point phonons, permittivity and Born charges with their ground state (9 atoms, 150 k-points, further k-points of its own for the field's response): 22 s on 16 vCPUs (AMD EPYC).", "r²SCAN DFPT Raman tensors and χ⁽²⁾ with their ground state (9 atoms, 5×5×5 k-mesh, further k-points of its own for the field's response): 33 s on 16 vCPUs (AMD EPYC).", "Together these used 15 vCPU-minutes."]}}